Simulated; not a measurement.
{"formula": "Y4InSi", "space_group": "P2_1/m", "property": "plasma frequency and Fermi velocity", "method": {"name": "r²SCAN", "program": "The DFT code and BoltzTraP2 26.3.1", "known_error": "In our tests on 28 metals, its plasma frequencies missed the measured ones by 13% in the median and were mostly too high, most of all in the magnets Fe and FeSn, at 1.7 and 2.6 times the measured."}, "notes": ["BoltzTraP2 interpolated the bands from 1364 irreducible k-points. The sums over the Fermi surface are at 300 K, without spin–orbit coupling. The plasma frequency is Drude's, unscreened. All electrons are taken to have one mean free path λ, which isn't calculated. Correlations that make electrons heavier are left out.", "These are the figures of the magnetic order that is given, and can change much with that order."], "caution": "The crystal's structure or ground state is in some doubt; see the notes after the results.", "structure": {"cell": {"a": 5.767, "b": 6.728, "c": 8.586, "beta": 99.72}, "sites": [["Y", "2e", 0.1515, 0.25, 0.0534], ["Y", "2e", 0.8076, 0.25, 0.6383], ["Y", "4f", 0.331, 0.5085, 0.746], ["In", "2e", 0.2348, 0.25, 0.4201], ["Si", "2e", 0.6507, 0.25, 0.9605]], "relaxed_in": "r²SCAN", "starting_structure": "a calculated one from the Alexandria database"}, "values": {"plasma_frequency_eV": 1.57, "rms_fermi_velocity_1e5_m_per_s": 2.14, "resistivity_times_mean_free_path_1e-16_ohm_m2": 47.5, "lowest_plasma_frequency_eV": 1.24, "highest_plasma_frequency_eV": 1.75, "resistivity_times_mean_free_path_along_best_axis_1e-16_ohm_m2": 40.0, "resistivity_times_mean_free_path_along_worst_axis_1e-16_ohm_m2": 70.3, "spin_polarisation_of_current_percent": 2}, "ground_state": {"method": "r²SCAN", "program": "dft", "energy_above_hull_meV_per_atom": 61, "magnetic_order": "ferromagnetic", "kind_of_order_is_decided_in_this_method": false}, "notes_on_the_results": {"notes": ["The plasma frequency is 1.75 eV at 5° from the normal to the ab plane, 1.66 along b and 1.24 at 5° from a, with a root mean square of 1.57.", "The resistivity times λ is 40.0 × 10⁻¹⁶ Ω m² at 4° from the normal to the ab plane, 41.9 along b and 70.3 at 4° from a, with a harmonic mean of 47.5.", "The mean plasma frequency is 1.12 eV for the majority spin and 1.10 eV for the minority spin, which add in squares. In these sums the two spins have 0.39 and 0.17 states per eV and atom, with root-mean-square velocities of 1.83 and 2.73 × 10⁵ m/s. With one relaxation time, the current's spin polarisation is 2%, in favour of the majority spin.", "The remaining notes are on the crystal's structure and ground state.", "The magnetic order is undecided, since a rougher run with opposed spins, which are slight within the atomic spheres, ended near or below parallel spins and wasn't followed up. DFT often gives a metal weak moments that the real one lacks, so this one's may not be real."]}, "run_times": {"this_property": ["r²SCAN single point with band energies, 8 runs (12 atoms, 280 k-points, spin-polarised): from 48 s (bands at 73 k-points) to 87 s (bands at 320 k-points) on 16 vCPUs (AMD EPYC), summing to 9.5 min.", "BoltzTraP2, band interpolation and Boltzmann transport, 4 runs (12 atoms, 16 bands): from 4 s (73 irreducible k-points) to 15 s (1,364 irreducible k-points) on 4 vCPUs (AMD EPYC), summing to 28 s.", "Together these used 2.6 vCPU-hours."]}}